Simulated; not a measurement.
{"formula": "C6H8CoO4", "space_group": "C2/c", "property": "band gap and magnetic moments under pressure", "method": {"name": "r²SCAN+rVV10, from cells of slightly less and more volume with the shape and atoms relaxed, at 0 K", "program": "dft", "known_error": "In our tests of r²SCAN on nine mostly stiff crystals without moments, the gap's dE/d ln V was on average 1.0 eV from the measured one and its dE/dP 7 meV per GPa, though a soft crystal's error per GPa can be many times that, and those tests say nothing of a magnet's slopes."}, "notes": ["The remaining notes are on the crystal's structure and ground state.", "Without a U, the gap in r²SCAN+rVV10 of a compound with moments on an open d shell can be several times too narrow.", "r²SCAN+rVV10 can choose the wrong magnetic order, or give one to a crystal that really has none."], "caution": "The crystal's structure or ground state is in some doubt; see the notes after the results.", "values": {"gap_slope_with_pressure_meV_per_GPa": -61.0, "gap_slope_with_log_volume_eV": 2.0, "least_direct_gap_slope_with_log_volume_eV": 2.0, "log_moment_slope_with_log_volume": -0.01, "hydrostatic_bulk_modulus_GPa": 32.9}, "structure": {"cell": {"a": 13.325, "b": 11.47, "c": 4.673, "beta": 109.17}, "sites": [["Co", "4e", 0, 0.0685, 0.25], ["H", "8f", 0.0775, 0.3452, 0.1387], ["H", "8f", 0.1156, 0.395, 0.8295], ["H", "8f", 0.1992, 0.4202, 0.2073], ["H", "8f", 0.2287, 0.2047, 0.2817], ["C", "8f", 0.1258, 0.1562, 0.8491], ["C", "8f", 0.1447, 0.3578, 0.0572], ["C", "8f", 0.2018, 0.2422, 0.0545], ["O", "8f", 0.099, 0.0672, 0.9729], ["O", "8f", 0.0936, 0.1755, 0.5695]], "relaxed_in": "r²SCAN+rVV10", "starting_structure": "a measured one from the Crystallography Open Database"}, "ground_state": {"method": "r²SCAN+rVV10", "program": "dft", "energy_above_hull_meV_per_atom": 110, "band_gap_eV": 1.39, "magnetic_order": "ferromagnetic", "kind_of_order_is_decided_in_this_method": false}, "notes_on_the_results": {"notes": ["With 2% less and more volume (steps of 0.02 in ln V), and the shape and atoms relaxed, in the same magnetic order, the pressure changes by +0.69 and −0.63 GPa, which is a bulk modulus of 32.9 GPa. Each 1% of volume changes a by 0.20%, b by 0.52% and c by 0.41%, and the angles too.", "The r²SCAN+rVV10 gap changes by −41 meV when squeezed and by +39 meV when stretched, so dE/d ln V is 2.00 eV and dE/dP is −61.0 meV per GPa.", "The gap stays direct, so the least direct gap has nearly the same slope.", "The integral of the spin density's size, which is 0.16 μB per atom, changes by +0.01% when squeezed and by −0.01% when stretched, so d ln m/d ln V is −0.01. The net moment doesn't change.", "The remaining notes are on the crystal's structure and ground state.", "The magnetic order is undecided, since the lowest states are too close to rank with confidence."]}, "run_times": {"this_property": ["r²SCAN+rVV10 relaxation in a fixed cell, 9 runs (38 atoms, 120 k-points, spin-polarised): from 39 s (4 steps) to 92 s (8 steps) on 16 vCPUs (AMD EPYC), summing to 8.3 min.", "r²SCAN+rVV10 single point with band energies, 3 runs (38 atoms, 120 k-points, spin-polarised): from 25 s to 30 s (both of those: bands at 51 k-points) on 16 vCPUs (AMD EPYC), summing to 84 s.", "Together these used 2.6 vCPU-hours."]}}